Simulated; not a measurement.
{"formula": "K2NaAlAs2", "space_group": "Ibam", "property": "Bader charges", "method": {"name": "r²SCAN+rVV10, with Bader's analysis of the density", "program": "our DFT code", "known_error": "In our tests on over 100 crystals, our DFT code's and VASP's mean charges of an element differed by 0.01 e in the median, and by about 0.3 e at most, in perchlorates, where our DFT code's match a calculation with all the electrons."}, "notes": ["A Bader charge is not an oxidation state: in a salt it's usually smaller, and in an alloy it also counts how the atoms share the space.", "Our own script averages the atoms' charges, and gives any maximum of the density on a bond between two like atoms of a non-metal or metalloid to those atoms.", "The remaining notes are on the crystal's structure and ground state.", "The gap in r²SCAN+rVV10 is typically 20 to 30% too narrow, by our tests."], "structure": {"cell": {"a": 6.689, "b": 14.841, "c": 6.433}, "sites": [["K", "8j", 0.2356, 0.1752, 0], ["Na", "4a", 0, 0, 0.25], ["Al", "4b", 0.5, 0, 0.25], ["As", "8j", 0.2022, 0.4051, 0]], "relaxed_in": "r²SCAN+rVV10", "starting_structure": "a calculated one from the Materials Project"}, "values": {"mean_charges_e": {"K": 0.75, "Na": 0.79, "Al": 1.94, "As": -2.11}, "mean_basin_volumes_Å3": {"K": 23.7, "Na": 9.8, "Al": 8.1, "As": 47.2}}, "ground_state": {"method": "r²SCAN+rVV10", "program": "our DFT code", "energy_above_hull_meV_per_atom": 0, "magnetic_order": "none"}, "run_times": {"this_property": ["Our DFT code, r²SCAN+rVV10 single point with Bader charges (12 atoms, 128 k-points): 32 s on 4 vCPUs (AMD EPYC)."]}}